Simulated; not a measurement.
{"material": "Hf₂Ga on CdTe(110)", "family": "metallic compounds on III–V and II–VI semiconductors", "design": {"semiconductor": "CdTe", "face": "(110)", "contact": "Hf2Ga"}, "name": "Hf₂Ga on CdTe(110)", "semiconductor": "CdTe", "semiconductor_face": "(110)", "contact": "Hf2Ga", "contact_structure": "relaxed from COD 1524524", "contact_space_group": "I4/mcm", "spin": "none, so any magnetic order is left out", "terminating_element": null, "segregated_element": null, "method": "Periodic cells of alternating semiconductor and contact, each with two interfaces and its own orientation of the contact, which takes the strain. The learned potential PET-MAD chose each cell's endings and arrangement. Our DFT code then relaxed all but the semiconductor's middle in r²SCAN (PAW, 480 eV). A barrier joins r²SCAN's Fermi level to the bulk's HSE06 band edges through the electrostatic potential in that middle, with spin–orbit coupling in the valence edge. It and the interface energy are means of the cell's two interfaces. The interface energy is against the bulk semiconductor and the strained contact, whose strain energy is the learned potential's, at the chemical potentials given, which are in the middle of any range that is left free, and against the pure element for any added atoms. That with no reservoir has each cell at the potentials that favour it least, of those that the two crystals allow. A relaxation has settled once its forces are under 0.12 eV/Å and the next step promises under 0.03 eV, or once they are under 0.35 eV/Å and two steps have gained under 0.03 eV.", "check_against_measurements": {"summary": "This method failed its comparison with measurements on such contacts. Against 47 published barriers of cleanly laid contacts on III–V crystals, nearly all pure metals and two on an antimony-covered face, it was 0.30 eV off (root mean square), and 0.19 eV too low on average. The difference between two contacts on one crystal was 0.22 eV off, which is worse than the 0.17 eV of predicting none, though the difference between two semiconductors under one metal did beat that. These compounds, the ordered alloys and interface energies are unchecked. So these values are this method's, and aren't known to be a real contact's.", "properties": {}}, "notes": ["with one cell, the barrier is that of the arrangement found, and another search could give a different one", "every interface is clean and at 0 K; the search lets the outer 3 to 4 Å of each crystal mix, which for a reactive metal can take up most or all of the contact, as that may be only 11 Å thick", "the search is short and can miss the lowest arrangement, and the barriers have no image lowering or band bending", "the k-mesh is shifted to leave out the zone's centre, so states at a band's very edge aren't sampled; a negative barrier means that the Fermi level lies in the band, and its size is rough", "VASP supplied the band edges' small steps from the k-mesh to the true extrema, and the spin–orbit shift", "the comparison with measurements above has no II–VI crystal; in a separate one, electron barriers on ZnS, ZnTe and CdTe were nearly 0.4 eV too low"], "caution": "Some of these results are doubtful; see the notes after them.", "electron_barrier_eV": -0.22, "hole_barrier_eV": 1.46, "hse06_band_gap_eV": 1.24, "interface_energy_J_per_m2": 0.44, "interface_energy_with_no_reservoir_J_per_m2": 0.81, "values_are": "means over the cells", "cells_without_a_result": 0, "barrier_standard_error_eV": 0.14, "barrier_standard_error_is": "from the 0.14 eV by which such a contact's cells usually scatter", "chemical_potentials_against_the_elements_eV": {"Cd": -0.57, "Te": -0.57, "Hf": -0.35, "Ga": -0.7}, "cells": [{"contact_face": "(001)", "contact_strains_percent": [4.2, -1.8], "area_angstrom2": 91.3, "formula": "Cd32Ga18Hf40Te37", "electron_barrier_eV": -0.22, "hole_barrier_eV": 1.46, "interface_energy_J_per_m2": 0.44, "k_mesh": [4, 2, 1], "largest_force_eV_per_angstrom": 0.117, "relaxation_settled": true, "thickest_mixed_layer_angstrom": 0.0, "contact_atoms": 58, "contact_atoms_over_3.6_angstrom_from_the_semiconductors": 36, "structure_from_the_learned_potential": {"lattice_angstrom": [[0.0, 6.561, 0.0], [-13.917, 0.0, 0.0], [-0.218, 0.681, 39.146]], "species": ["Hf", "Hf", "Hf", "Hf", "Hf", "Hf", "Hf", "Hf", "Ga", "Ga", "Ga", "Ga", "Hf", "Hf", "Hf", "Hf", "Hf", "Hf", "Hf", "Hf", "Cd", "Te", "Te", "Te", "Te", "Te", "Cd", "Cd", "Te", "Te", "Te", "Cd", "Cd", "Cd", "Te", "Te", "Te", "Cd", "Cd", "Cd", "Te", "Te", "Te", "Cd", "Cd", "Cd", "Te", "Te", "Te", "Cd", "Cd", "Cd", "Te", "Te", "Te", "Cd", "Cd", "Cd", "Te", "Te", "Te", "Cd", "Cd", "Cd", "Te", "Te", "Te", "Cd", "Cd", "Cd", "Te", "Te", "Te", "Cd", "Cd", "Cd", "Cd", "Cd", "Cd", "Te", "Te", "Te", "Cd", "Te", "Te", "Te", "Te", "Te", "Cd", "Ga", "Ga", "Hf", "Hf", "Hf", "Hf", "Hf", "Hf", "Hf", "Hf", "Ga", "Ga", "Ga", "Ga", "Hf", "Hf", "Hf", "Hf", "Hf", "Hf", "Hf", "Hf", "Ga", "Ga", "Ga", "Ga", "Hf", "Hf", "Hf", "Hf", "Hf", "Hf", "Hf", "Hf", "Ga", "Ga", "Ga", "Ga"], "cartesian_positions_angstrom": [[-3.486, 3.977, -17.151], [-4.792, 0.718, -17.136], [-6.933, 2.663, -17.106], [-1.323, 5.906, -17.128], [-8.23, 5.946, -17.089], [-13.91, 2.623, -17.124], [-11.731, 0.666, -17.11], [-10.396, 3.976, -17.082], [-12.818, 4.901, -15.926], [-2.386, 1.691, -15.834], [-9.333, 1.663, -15.778], [-5.85, 4.995, -15.751], [-13.934, 0.564, -14.711], [-8.151, 3.963, -14.659], [-3.53, 6.019, -14.679], [-11.779, 2.661, -14.682], [-4.66, 2.754, -14.601], [-10.525, 5.977, -14.582], [-1.229, 3.866, -14.57], [-6.972, 0.659, -14.501], [-9.448, 1.989, -12.933], [-12.744, 4.898, -12.943], [-3.247, 4.217, -12.51], [-4.834, 0.744, -12.458], [-8.541, 5.716, -12.331], [-0.635, 1.918, -12.407], [-6.871, 2.875, -12.13], [-11.891, 1.113, -12.071], [-7.012, 1.937, -9.371], [-11.563, 1.463, -9.28], [-2.299, 1.851, -9.291], [-9.104, 0.048, -9.319], [-4.65, 0.439, -9.054], [-0.132, 0.337, -8.574], [-0.005, 4.766, -6.849], [-9.262, 4.961, -7.035], [-4.692, 5.019, -7.039], [-11.509, 3.26, -6.973], [-6.966, 3.341, -6.877], [-2.449, 3.291, -6.907], [-11.598, 1.64, -4.639], [-6.959, 1.64, -4.639], [-2.32, 1.64, -4.639], [-9.278, 0.0, -4.639], [-4.639, 0.0, -4.639], [0.0, 0.0, -4.639], [-9.278, 4.92, -2.32], [-4.639, 4.92, -2.32], [0.0, 4.92, -2.32], [-6.959, 3.28, -2.32], [-2.32, 3.28, -2.32], [-11.598, 3.28, -2.32], [-6.959, 1.64, 0.0], [-2.32, 1.64, 0.0], [-11.598, 1.64, 0.0], [-4.639, 0.0, 0.0], [0.0, 0.0, 0.0], [-9.278, 0.0, 0.0], [-4.639, 4.92, 2.32], [0.0, 4.92, 2.32], [-9.278, 4.92, 2.32], [-2.32, 3.28, 2.32], [-11.598, 3.28, 2.32], [-6.959, 3.28, 2.32], [-2.32, 1.64, 4.639], [-11.598, 1.64, 4.639], [-6.959, 1.64, 4.639], [0.0, 0.0, 4.639], [-9.278, 0.0, 4.639], [-4.639, 0.0, 4.639], [-0.001, 4.96, 7.075], [-9.383, 4.83, 6.856], [-4.581, 4.92, 6.988], [-11.748, 3.156, 7.002], [-6.95, 3.459, 6.762], [-2.228, 3.219, 7.036], [-9.39, 0.284, 8.697], [-4.715, 0.404, 8.887], [-13.71, 0.031, 9.4], [-7.123, 1.886, 9.105], [-11.519, 1.785, 9.431], [-2.246, 1.554, 9.397], [-7.383, 3.22, 11.677], [-10.126, 4.704, 11.959], [-3.324, 4.795, 12.042], [-13.229, 6.081, 12.506], [-13.694, 2.913, 12.038], [-5.213, 1.255, 12.124], [-2.422, 1.992, 12.344], [-9.614, 2.061, 12.785], [-6.322, 5.51, 12.863], [-1.367, 4.617, 14.172], [-10.77, 6.639, 14.209], [-11.874, 3.484, 14.156], [-4.91, 3.359, 14.238], [-8.424, 4.593, 14.292], [-7.239, 1.323, 14.292], [-3.704, 6.596, 14.358], [-0.225, 1.39, 14.405], [-2.586, 2.375, 15.426], [-6.045, 5.625, 15.466], [-9.587, 2.369, 15.452], [-13.023, 5.639, 15.546], [-8.495, 6.622, 16.761], [-1.522, 6.586, 16.78], [-7.149, 3.33, 16.772], [-0.202, 3.363, 16.795], [-4.986, 1.381, 16.774], [-11.943, 1.392, 16.771], [-3.691, 4.632, 16.802], [-10.645, 4.654, 16.766], [-6.089, 5.644, 18.094], [-13.023, 5.636, 18.121], [-9.548, 2.357, 18.082], [-2.594, 2.343, 18.082], [-11.917, 3.327, 19.401], [-4.993, 3.351, 19.397], [-10.643, 6.62, 19.404], [-3.703, 6.618, 19.393], [-8.455, 4.643, 19.402], [-1.514, 4.635, 19.396], [-7.183, 1.372, 19.404], [-0.225, 1.37, 19.399], [-9.547, 2.351, 20.739], [-2.608, 2.347, 20.718], [-13.033, 5.618, 20.665], [-6.084, 5.647, 20.73]]}, "structure_relaxed_in_r2scan": {"lattice_angstrom": [[0.0, 6.561, 0.0], [-13.917, 0.0, 0.0], [-0.21, 0.684, 39.116]], "species": ["Hf", "Hf", "Hf", "Hf", "Hf", "Hf", "Hf", "Hf", "Ga", "Ga", "Ga", "Ga", "Hf", "Hf", "Hf", "Hf", "Hf", "Hf", "Hf", "Hf", "Cd", "Te", "Te", "Te", "Te", "Te", "Cd", "Cd", "Te", "Te", "Te", "Cd", "Cd", "Cd", "Te", "Te", "Te", "Cd", "Cd", "Cd", "Te", "Te", "Te", "Cd", "Cd", "Cd", "Te", "Te", "Te", "Cd", "Cd", "Cd", "Te", "Te", "Te", "Cd", "Cd", "Cd", "Te", "Te", "Te", "Cd", "Cd", "Cd", "Te", "Te", "Te", "Cd", "Cd", "Cd", "Te", "Te", "Te", "Cd", "Cd", "Cd", "Cd", "Cd", "Cd", "Te", "Te", "Te", "Cd", "Te", "Te", "Te", "Te", "Te", "Cd", "Ga", "Ga", "Hf", "Hf", "Hf", "Hf", "Hf", "Hf", "Hf", "Hf", "Ga", "Ga", "Ga", "Ga", "Hf", "Hf", "Hf", "Hf", "Hf", "Hf", "Hf", "Hf", "Ga", "Ga", "Ga", "Ga", "Hf", "Hf", "Hf", "Hf", "Hf", "Hf", "Hf", "Hf", "Ga", "Ga", "Ga", "Ga"], "cartesian_positions_angstrom": [[-3.48, 3.953, -17.114], [-4.785, 0.72, -17.098], [-6.932, 2.66, -17.081], [-1.337, 5.914, -17.104], [-8.248, 5.974, -17.061], [-13.911, 2.64, -17.1], [-11.724, 0.683, -17.073], [-10.4, 3.972, -17.062], [-12.82, 4.908, -15.931], [-2.372, 1.68, -15.834], [-9.333, 1.684, -15.778], [-5.859, 4.975, -15.779], [-13.905, 0.557, -14.709], [-8.181, 4.004, -14.686], [-3.572, 5.988, -14.666], [-11.806, 2.678, -14.671], [-4.651, 2.747, -14.574], [-10.494, 5.968, -14.604], [-1.244, 3.893, -14.569], [-6.954, 0.654, -14.5], [-9.413, 1.956, -12.941], [-12.731, 4.922, -12.928], [-3.254, 4.233, -12.467], [-4.83, 0.731, -12.443], [-8.52, 5.706, -12.307], [-0.635, 1.933, -12.436], [-6.849, 2.898, -12.182], [-11.87, 1.134, -12.091], [-7.027, 1.939, -9.366], [-11.568, 1.464, -9.254], [-2.303, 1.835, -9.303], [-9.111, 0.018, -9.387], [-4.67, 0.428, -9.136], [-0.128, 0.333, -8.6], [-0.013, 4.771, -6.843], [-9.266, 4.968, -7.024], [-4.693, 5.028, -7.038], [-11.514, 3.261, -7.0], [-6.97, 3.336, -6.907], [-2.464, 3.281, -6.944], [-11.598, 1.64, -4.639], [-6.959, 1.64, -4.639], [-2.32, 1.64, -4.639], [-9.278, 0.0, -4.639], [-4.639, 0.0, -4.639], [0.0, 0.0, -4.639], [-9.278, 4.92, -2.32], [-4.639, 4.92, -2.32], [0.0, 4.92, -2.32], [-6.959, 3.28, -2.32], [-2.32, 3.28, -2.32], [-11.598, 3.28, -2.32], [-6.959, 1.64, 0.0], [-2.32, 1.64, 0.0], [-11.598, 1.64, 0.0], [-4.639, 0.0, 0.0], [0.0, 0.0, 0.0], [-9.278, 0.0, 0.0], [-4.639, 4.92, 2.32], [0.0, 4.92, 2.32], [-9.278, 4.92, 2.32], [-2.32, 3.28, 2.32], [-11.598, 3.28, 2.32], [-6.959, 3.28, 2.32], [-2.32, 1.64, 4.639], [-11.598, 1.64, 4.639], [-6.959, 1.64, 4.639], [0.0, 0.0, 4.639], [-9.278, 0.0, 4.639], [-4.639, 0.0, 4.639], [0.001, 4.964, 7.056], [-9.382, 4.833, 6.844], [-4.584, 4.924, 6.974], [-11.746, 3.153, 7.032], [-6.953, 3.442, 6.798], [-2.23, 3.22, 7.06], [-9.39, 0.282, 8.713], [-4.721, 0.397, 8.922], [-13.729, 0.047, 9.426], [-7.123, 1.87, 9.107], [-11.532, 1.776, 9.436], [-2.253, 1.572, 9.388], [-7.411, 3.269, 11.726], [-10.141, 4.735, 11.96], [-3.418, 4.818, 12.044], [-13.237, 6.067, 12.574], [-13.715, 2.949, 12.055], [-5.243, 1.29, 12.12], [-2.436, 1.993, 12.397], [-9.612, 2.068, 12.808], [-6.245, 5.481, 12.878], [-1.435, 4.598, 14.223], [-10.745, 6.628, 14.252], [-11.85, 3.461, 14.167], [-4.881, 3.346, 14.273], [-8.431, 4.599, 14.279], [-7.228, 1.341, 14.272], [-3.689, 6.613, 14.381], [-0.247, 1.409, 14.394], [-2.593, 2.366, 15.479], [-6.038, 5.619, 15.482], [-9.569, 2.369, 15.451], [-13.028, 5.623, 15.56], [-8.475, 6.627, 16.734], [-1.51, 6.591, 16.78], [-7.14, 3.337, 16.758], [-0.207, 3.362, 16.77], [-4.988, 1.38, 16.768], [-11.954, 1.398, 16.754], [-3.67, 4.624, 16.787], [-10.632, 4.67, 16.731], [-6.078, 5.648, 18.102], [-13.024, 5.632, 18.121], [-9.548, 2.368, 18.065], [-2.593, 2.353, 18.098], [-11.91, 3.328, 19.378], [-4.993, 3.346, 19.387], [-10.643, 6.634, 19.374], [-3.691, 6.614, 19.39], [-8.456, 4.664, 19.381], [-1.499, 4.646, 19.387], [-7.177, 1.375, 19.378], [-0.214, 1.375, 19.372], [-9.541, 2.364, 20.716], [-2.602, 2.35, 20.704], [-13.03, 5.63, 20.637], [-6.078, 5.656, 20.719]]}}], "notes_on_the_results": {"notes": ["in cell 1 the two interfaces together are rich in the semiconductor's anions, as the search could choose among a face's endings and add atoms; a real contact with fewer to draw on could have another barrier", "at electron barriers under 0.12 eV the Fermi level is inside r²SCAN's own conduction band, whose electrons may hold the barrier up", "the search could add or remove atoms at the chemical potentials given, as if from a reservoir, and the interface energy includes what that gained; had the two crystals been their only source, with pure elements left over, the same cells would give 0.81 J/m², or less if those elements reacted in turn", "the calculated gap is 0.2 to 0.4 eV narrower than the measured one"]}, "run_times": ["structure search with the learned potential PET-MAD (127 atoms): 857 s on 16 vCPUs (AMD EPYC).", "r²SCAN relaxation in our DFT code (127 atoms): 258 s on 16 vCPUs (AMD EPYC).", "r²SCAN single point in our DFT code (127 atoms): 2,162 s on 16 vCPUs (AMD EPYC)."]}